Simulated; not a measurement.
{"material": "amorphous SiO₂/largely crystalline HfO₂ with an oxide layer of 50% Ho and 50% W", "family": "dipole layers between amorphous silica and largely crystalline hafnia", "design": {"dopant": "W", "codopant": "Ho", "share": 50}, "added_cations_1e14_per_cm2": {"Ho": 3.63, "W": 3.63}, "method": "Learned potentials made this structure. NEP89 quenched the two films, and PET-MAD relaxed them, and then, with every mass set to 25 u, melted the middle of the stack at 5000 K, held it at 3200 K for 4.5 ps, cooled it to 1400 K in 9 ps and then to 100 K, and relaxed it. r²SCAN in our DFT code at 500 eV (PAW, Γ point, dipole correction) then relaxed it for up to 12 steps, towards 0.12 eV/Å. Atoms tagged 0 stayed where the potentials put them, and those tagged 2 moved as one body. The undoped stacks' and crystalline oxides' values were calculated beforehand in our DFT code, with the same PAW files. A threshold shift is the vacuum step of a blank, which is the same stack with a layer of HfO₂, less this stack's. The learned potential is poor for open 4f shells, so it melted Y in place of Ho, and only the DFT relaxation tells the two apart. There Ho is trivalent, with its 4f electrons held in the core, so their levels are left out of the gap.", "check_against_measurements": "This method missed its check: for six elements, differences between mean shifts were 0.32 V off, where 0.25 was allowed and predicting no change gives 0.44. That supports a large change's direction, and not its size. The other quantities are unchecked. No measured shift was compared for Ho. No measured shift was compared for W.", "limits": "There is no silicon channel, gate metal or fixed charge, and the layer was put at the interface by hand. The potentials have no explicit long-range electrostatics. PET-MAD's energies favour large dipoles more than r²SCAN's do, so it probably exaggerates differences between layers. The slab's free faces can set its gap. The melt's height is fixed by an assumed volume for each oxide, which the added thickness mostly repeats.", "note": "This is one small glass. Its step scatters from glass to glass by 0.6 to 1.2 V, depending on the layer, so only the mean of many is a prediction. A state's shares are as our DFT code divides it among the atoms, and another division would give other shares.", "caution": "Some of these results are doubtful; see the notes after them.", "zero_of_the_shifts": "The blank only adds HfO₂ to HfO₂, which should shift nothing, yet its vacuum step lies 0.26 ± 0.05 V from that of the stack with no layer, for an unknown cause. So the zero of these shifts is unsure by about that much, and those from the blank were mostly more negative than the measured ones. This layer's mean shift is negative from the blank and positive from the stack with no layer, so the calculation doesn't show which way it moves a threshold.", "threshold_shift_of_all_cells_V": {"mean": -0.226, "standard_error": 0.082, "cells": 126, "mean_from_the_stack_with_no_layer": 0.037}, "r2SCAN": {"vacuum_step_hafnia_less_silica_eV": -1.09, "slab_gap_eV": 3.544, "highest_filled_state_shares": {"O": 0.95, "Si": 0.0, "Hf": 0.05, "Ho": 0.0, "W": 0.0}, "lowest_empty_state_shares": {"O": 0.38, "Si": 0.0, "Hf": 0.06, "Ho": 0.0, "W": 0.56}, "threshold_shift_V": 0.294, "largest_force_left_eV_per_angstrom": 0.096, "dopants": {"Ho": {"effective_coordination_number": 4.84, "oxygen_bond_angstrom": 2.214, "share_of_its_oxygens_on_Si": 0.42, "share_of_its_oxygens_on_Hf": 0.11}, "W": {"effective_coordination_number": 4.22, "oxygen_bond_angstrom": 1.82, "share_of_its_oxygens_on_Si": 0.0, "share_of_its_oxygens_on_Hf": 0.5}}, "Si_O_Si_bridges": 45, "oxygens_on_one_Si": 6, "O_O_bonds": 0}, "structure_from_the_learned_potentials": {"cell_angstrom": [10.5, 10.5, 30.0], "elements": "O Si O O Si O O O Si O O O Si Si O O Si O O Si Si Si O O O O O O O Si Si O O Si O Si Si O Si O O O O O O O Si O O Si O Si O Si O Si O O O Si O O O Si O O Si Si O O O O O O Hf O O Hf O Hf O Hf O O Hf O O O O O O Hf O O Hf Hf O O Hf O Hf O O O O O O Hf Hf Hf O Hf O Hf Hf O Hf O O O O Hf O O O Hf Hf O O Hf O O O Hf O O Hf O O O Hf O O O O O O O O Ho Ho O O W W Ho O O O O O O O O O W W O O Ho", "tags": "11101001111001111000000001101101110011010000100011111010011010010000101122212222121121212211212111112211211111222112112211221221122212111222122111111111111111111111111111", "positions_angstrom": [[0.126, 8.472, 12.481], [9.516, 9.648, 12.107], [5.981, 6.177, 9.168], [5.727, 4.44, 7.401], [5.011, 8.785, 11.455], [9.86, 3.636, 6.001], [4.069, 10.345, 7.739], [7.776, 7.48, 10.671], [0.757, 1.623, 11.928], [6.809, 3.796, 9.715], [5.895, 7.892, 12.527], [3.89, 1.062, 5.397], [5.192, 7.603, 6.185], [6.123, 0.985, 10.85], [0.846, 4.701, 10.077], [3.189, 5.81, 9.256], [1.579, 6.003, 9.377], [2.062, 2.992, 5.75], [9.553, 6.292, 6.159], [6.739, 4.906, 8.558], [4.602, 10.347, 6.194], [10.162, 10.208, 6.627], [0.714, 2.523, 7.937], [4.682, 3.587, 5.313], [3.867, 2.398, 7.656], [3.279, 8.242, 15.226], [2.285, 1.23, 12.308], [0.279, 1.008, 5.829], [8.909, 2.309, 9.117], [8.412, 8.545, 9.534], [3.622, 2.554, 6.036], [1.275, 7.156, 10.508], [3.387, 3.532, 11.66], [7.086, 6.81, 12.07], [6.201, 0.14, 6.362], [4.479, 6.776, 9.029], [0.969, 7.111, 12.11], [0.568, 1.498, 10.349], [4.22, 1.172, 8.681], [3.24, 1.297, 9.953], [7.399, 4.626, 5.425], [4.439, 8.884, 5.487], [8.222, 4.952, 7.872], [5.248, 6.187, 5.39], [5.707, 1.313, 9.311], [1.017, 6.368, 7.866], [5.783, 4.693, 5.808], [9.318, 7.638, 8.494], [3.814, 9.489, 12.181], [0.006, 4.411, 11.443], [5.02, 1.632, 11.889], [3.474, 1.963, 11.423], [10.379, 0.467, 12.6], [8.778, 4.847, 6.325], [6.127, 9.892, 10.972], [7.301, 9.563, 6.864], [8.658, 9.953, 6.086], [0.494, 3.156, 12.354], [2.185, 7.206, 13.121], [10.303, 7.266, 7.25], [7.494, 1.776, 11.22], [10.142, 0.188, 8.181], [4.367, 7.405, 7.555], [8.063, 2.993, 10.295], [7.586, 9.566, 8.467], [0.325, 8.695, 6.596], [10.347, 1.604, 8.948], [0.586, 2.57, 6.322], [8.97, 4.057, 11.112], [6.732, 8.081, 6.462], [9.264, 9.561, 10.501], [4.49, 7.915, 10.185], [8.768, 9.441, 22.673], [5.269, 6.718, 22.872], [1.769, 8.192, 24.258], [6.897, 0.078, 21.057], [3.51, 1.796, 24.682], [0.015, 0.356, 23.152], [5.262, 4.189, 22.675], [0.015, 5.605, 23.159], [10.336, 8.136, 20.529], [5.271, 8.191, 24.262], [3.537, 5.084, 20.834], [10.369, 8.408, 17.744], [7.016, 0.354, 23.159], [5.245, 7.816, 18.791], [7.014, 1.794, 24.687], [5.25, 2.693, 14.688], [0.019, 9.487, 24.625], [1.766, 6.718, 22.87], [3.378, 6.264, 17.081], [8.796, 4.206, 20.399], [1.765, 1.468, 22.866], [7.136, 5.282, 21.13], [8.763, 2.941, 24.263], [1.783, 9.197, 20.551], [3.464, 0.058, 20.987], [1.646, 5.362, 18.991], [8.791, 2.266, 16.769], [1.046, 6.16, 15.46], [1.763, 2.94, 24.259], [7.022, 9.488, 24.635], [9.369, 3.033, 18.539], [7.232, 2.918, 20.381], [3.518, 7.048, 24.682], [3.22, 0.738, 14.693], [7.931, 8.481, 18.543], [5.527, 4.176, 20.571], [0.079, 1.386, 19.376], [0.151, 6.805, 19.108], [0.015, 1.793, 24.683], [3.516, 5.605, 23.157], [8.768, 6.718, 22.871], [3.479, 1.109, 19.144], [1.582, 4.101, 20.552], [8.765, 1.471, 22.87], [3.561, 6.534, 19.204], [0.08, 0.101, 21.018], [3.521, 9.49, 24.633], [0.02, 7.045, 24.686], [10.394, 2.91, 20.812], [8.582, 9.312, 20.534], [5.274, 9.438, 22.677], [5.266, 1.467, 22.873], [8.593, 5.891, 18.975], [8.77, 8.192, 24.26], [7.016, 5.603, 23.16], [10.486, 5.467, 20.917], [5.732, 10.326, 15.36], [3.516, 0.354, 23.156], [7.006, 4.236, 24.636], [1.772, 9.439, 22.672], [1.94, 7.795, 19.05], [5.263, 2.942, 24.261], [5.236, 10.439, 19.038], [1.998, 2.512, 19.422], [5.3, 9.074, 20.581], [8.757, 4.19, 22.678], [7.02, 7.044, 24.687], [1.763, 4.189, 22.676], [6.738, 1.313, 19.273], [0.008, 4.236, 24.632], [3.512, 4.239, 24.633], [8.981, 3.855, 15.626], [8.2, 9.647, 12.956], [3.976, 1.51, 17.189], [1.728, 0.013, 19.029], [7.007, 8.015, 20.744], [0.76, 9.701, 15.278], [4.933, 4.176, 12.996], [7.274, 8.837, 14.599], [6.913, 6.724, 16.794], [8.654, 0.473, 19.316], [6.954, 6.963, 18.51], [2.826, 6.534, 15.399], [9.391, 5.857, 14.877], [10.314, 0.844, 17.295], [3.851, 5.411, 14.45], [5.563, 5.447, 19.037], [8.481, 0.07, 15.805], [6.364, 5.381, 11.988], [4.86, 2.454, 19.768], [3.608, 7.929, 20.785], [0.06, 5.739, 12.422], [9.083, 8.059, 15.571], [9.94, 9.57, 16.404], [4.661, 1.229, 15.541], [6.963, 1.95, 17.394], [8.016, 6.807, 13.419], [2.283, 9.48, 13.605]]}, "structure_after_r2SCAN": {"cell_angstrom": [10.5, 10.5, 30.0], "elements": "O Si O O Si O O O Si O O O Si Si O O Si O O Si Si Si O O O O O O O Si Si O O Si O Si Si O Si O O O O O O O Si O O Si O Si O Si O Si O O O Si O O O Si O O Si Si O O O O O O Hf O O Hf O Hf O Hf O O Hf O O O O O O Hf O O Hf Hf O O Hf O Hf O O O O O O Hf Hf Hf O Hf O Hf Hf O Hf O O O O Hf O O O Hf Hf O O Hf O O O Hf O O Hf O O O Hf O O O O O O O O Ho Ho O O W W Ho O O O O O O O O O W W O O Ho", "tags": "11101001111001111000000001101101110011010000100011111010011010010000101122212222121121212211212111112211211111222112112211221221122212111222122111111111111111111111111111", "positions_angstrom": [[0.189, 8.578, 12.434], [9.507, 9.702, 12.086], [5.982, 6.177, 9.155], [5.727, 4.44, 7.401], [5.066, 8.818, 11.385], [9.86, 3.636, 6.001], [4.069, 10.345, 7.739], [7.79, 7.504, 10.635], [0.729, 1.675, 11.928], [6.817, 3.801, 9.717], [5.896, 7.917, 12.48], [3.89, 1.062, 5.397], [5.192, 7.603, 6.185], [6.144, 0.992, 10.82], [0.864, 4.736, 10.068], [3.197, 5.807, 9.257], [1.594, 6.024, 9.36], [2.062, 2.992, 5.75], [9.553, 6.292, 6.159], [6.739, 4.906, 8.558], [4.602, 10.347, 6.194], [10.162, 10.208, 6.627], [0.714, 2.523, 7.937], [4.682, 3.587, 5.313], [3.867, 2.398, 7.656], [3.533, 8.294, 14.966], [2.243, 1.221, 12.293], [0.279, 1.008, 5.829], [8.906, 2.309, 9.107], [8.428, 8.568, 9.525], [3.622, 2.554, 6.036], [1.284, 7.218, 10.438], [3.4, 3.493, 11.594], [7.104, 6.858, 12.031], [6.201, 0.14, 6.362], [4.479, 6.776, 9.029], [1.006, 7.218, 12.035], [0.578, 1.554, 10.344], [4.22, 1.172, 8.681], [3.228, 1.249, 9.938], [7.399, 4.626, 5.425], [4.439, 8.884, 5.487], [8.222, 4.952, 7.872], [5.248, 6.187, 5.39], [5.71, 1.338, 9.289], [1.017, 6.368, 7.866], [5.783, 4.693, 5.808], [9.318, 7.638, 8.494], [3.861, 9.598, 12.004], [0.033, 4.457, 11.432], [5.024, 1.612, 11.851], [3.463, 1.918, 11.403], [10.249, 0.593, 12.568], [8.778, 4.847, 6.325], [6.204, 9.898, 10.899], [7.301, 9.563, 6.864], [8.658, 9.953, 6.086], [0.54, 3.224, 12.357], [2.258, 7.29, 13.002], [10.303, 7.266, 7.25], [7.498, 1.803, 11.214], [10.142, 0.188, 8.181], [4.367, 7.405, 7.555], [8.082, 3.011, 10.291], [7.586, 9.566, 8.467], [0.325, 8.695, 6.596], [10.347, 1.604, 8.948], [0.586, 2.57, 6.322], [9.004, 4.074, 11.096], [6.732, 8.081, 6.462], [9.283, 9.593, 10.475], [4.51, 7.928, 10.151], [8.905, 9.639, 22.263], [5.405, 6.916, 22.462], [1.906, 8.391, 23.848], [7.044, 0.255, 20.646], [3.647, 1.995, 24.272], [0.152, 0.554, 22.742], [5.398, 4.387, 22.266], [0.152, 5.803, 22.749], [10.492, 8.325, 20.241], [5.407, 8.39, 23.853], [3.669, 5.292, 20.44], [10.381, 8.814, 17.672], [7.153, 0.552, 22.749], [5.317, 8.064, 18.373], [7.151, 1.992, 24.277], [5.646, 2.734, 14.43], [0.155, 9.686, 24.215], [1.903, 6.916, 22.46], [3.554, 6.312, 16.764], [8.913, 4.422, 19.978], [1.902, 1.667, 22.456], [7.28, 5.504, 20.715], [8.899, 3.139, 23.853], [1.916, 9.405, 20.147], [3.609, 0.263, 20.598], [1.757, 5.574, 18.616], [8.885, 2.44, 16.42], [1.186, 6.306, 15.284], [1.9, 3.138, 23.849], [7.158, 9.686, 24.225], [9.412, 3.286, 18.165], [7.354, 3.139, 20.004], [3.655, 7.246, 24.272], [3.617, 0.797, 14.42], [7.917, 8.83, 18.046], [5.662, 4.402, 20.173], [0.226, 1.617, 18.986], [0.275, 7.018, 18.79], [0.152, 1.991, 24.273], [3.653, 5.803, 22.747], [8.904, 6.917, 22.461], [3.607, 1.341, 18.777], [1.709, 4.314, 20.158], [8.902, 1.669, 22.46], [3.68, 6.733, 18.827], [0.206, 0.306, 20.601], [3.657, 9.688, 24.224], [0.156, 7.244, 24.276], [10.516, 3.135, 20.402], [8.745, 9.533, 20.106], [5.41, 9.637, 22.267], [5.403, 1.665, 22.463], [8.722, 6.221, 18.551], [8.906, 8.39, 23.85], [7.152, 5.802, 22.75], [10.6, 5.676, 20.515], [5.963, 10.359, 15.365], [3.652, 0.553, 22.746], [7.143, 4.434, 24.227], [1.909, 9.638, 22.262], [2.063, 8.004, 18.648], [5.399, 3.14, 23.852], [5.356, 10.661, 18.659], [2.131, 2.738, 19.045], [5.423, 9.284, 20.174], [8.894, 4.389, 22.269], [7.157, 7.242, 24.278], [1.9, 4.387, 22.266], [6.856, 1.529, 18.908], [0.145, 4.434, 24.223], [3.648, 4.438, 24.224], [9.126, 4.01, 15.284], [8.189, 9.604, 12.914], [4.108, 1.786, 16.864], [1.875, 0.237, 18.642], [7.152, 8.203, 20.251], [0.979, 9.894, 15.129], [5.037, 4.129, 12.824], [7.355, 8.8, 14.624], [6.979, 7.028, 16.372], [8.792, 0.709, 18.923], [7.045, 7.265, 18.113], [2.971, 6.603, 15.102], [9.57, 5.985, 14.643], [10.473, 1.149, 16.933], [3.904, 5.393, 14.166], [5.703, 5.704, 18.658], [8.612, 0.22, 15.564], [6.421, 5.42, 11.911], [4.998, 2.673, 19.406], [3.732, 8.142, 20.401], [0.096, 5.828, 12.375], [9.342, 8.208, 15.379], [10.072, 9.78, 16.164], [4.989, 1.339, 15.354], [7.02, 2.107, 17.003], [8.057, 6.865, 13.355], [2.47, 9.569, 13.531]]}, "notes_on_the_results": {"known_limit": "Where our DFT code holds a lanthanide's 4f shell in the core, it uses pslibrary's PAW files with an added f projector. That projector was set by agreement with VASP, so a repeat in VASP isn't wholly independent. "}, "run_times": ["melt and quench of 2 cells with the learned potential PET-MAD, 64 runs (170 atoms): 2,266 to 6,085 s each on 4 vCPUs (AMD EPYC, Intel Xeon).", "r²SCAN relaxation in our DFT code, 127 runs (170 atoms): 151 to 2,371 s each on 16 vCPUs (AMD EPYC, Intel Xeon).", "HSE06 single point in our DFT code, 4 runs (170 atoms): 523 to 592 s each on 16 vCPUs (AMD EPYC)."]}